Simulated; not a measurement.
{"title": "First ligand exchange, on hydroxylated β-Ga₂O₃(010), with 5.8 terminal OH and 5.8 bridging OH per nm²: AlMe₃ monomer binds at O–H and loses Me as CH₄", "sort": "first ligand exchange", "process": "Steps of this sort occur in a precursor's half-cycle of atomic layer deposition. These molecules and this surface are one of many combinations that were calculated for comparison, and need not be a working process.", "equation": "O–H* + AlMe₃ → O–AlMe₂* + CH₄", "notation": "A star marks what is bound to the surface. Me is methyl. AlMe₃ arrives as a monomer. Such compounds can form dimers or chains, and the energies leave out what it takes to part those.", "surface": "hydroxylated β-Ga₂O₃(010), with 5.8 terminal OH and 5.8 bridging OH per nm²", "molecules": ["AlMe₃, trimethylaluminium (TMA)", "CH₄, methane"], "series": [{"series": "on several surfaces: AlMe₃ monomer binds at X–H and loses Me as CH₄", "what_changes": "the surface", "here": "hydroxylated β-Ga₂O₃(010), with 5.8 terminal OH and 5.8 bridging OH per nm²"}, {"series": "on hydroxylated β-Ga₂O₃(010), with 5.8 terminal OH and 5.8 bridging OH per nm²: MMe₃ binds at O–H and loses Me as CH₄", "what_changes": "the central atom M", "here": "Al (monomer)"}, {"series": "on hydroxylated β-Ga₂O₃(010), with 5.8 terminal OH and 5.8 bridging OH per nm²: AlL₃ binds at O–H and loses L as HL", "what_changes": "the ligand L", "here": "Me (monomer)"}, {"series": "on hydroxylated β-Ga₂O₃(010), with 5.8 terminal OH and 5.8 bridging OH per nm²: a precursor of Al binds at O–H and loses Me as CH₄", "what_changes": "the rest of the precursor", "here": "AlMe₃ monomer"}], "method": {"slab": "The slab was cut from the bulk crystal, with 6 planes, of which the lowest 2 are held. Water was split on it, at places that were sought with the learned potential PET-MAD and ranked in r²SCAN+rVV10. Its back has the same ending, which is held too. The cell has r²SCAN+rVV10's own lattice constants. For this record DFT relaxed all but the 64 held atoms of the slab's 168 (Ga₄₈H₃₂O₈₈), in a periodic cell of 11.59 by 12.21 Å at 104° (1.37 nm²) that is 27.5 Å high.", "dft": "Plane-wave PAW DFT in our DFT code, with a cutoff of 540 eV (around which the plane waves fade out), the Γ point alone, Gaussian smearing of 0.01 eV and a dipole correction. Each gas is one molecule in a box, at the same cutoff. Structures were converged on r²SCAN+rVV10's own forces, to 0.03 eV/Å unless a doubt says otherwise, by our optimiser, in which a learned potential only chooses the next point. Each energy is then a single point with a search for lower electronic states, magnetic ones included. The values in HSE06-D3(BJ), rev-vdW-DF2, RPBE and ωB97M-V are such single points on r²SCAN+rVV10's structures, and not those methods' own minima or saddles. RPBE has no dispersion term, so can put a state that dispersion binds, as it does a large adsorbed molecule, far too high.", "search": "Paths were searched with the potential PET-MAD (PET-MAD-S 1.6, learned from r²SCAN without spin), with D3(BJ) added. From 32 choices of reacting atoms it relaxed 224 poses with the bonds half made, tried to climb from 33 of them to saddles, and drove the bonds from 20 other starts, and found 40 paths, repeats included. The choices were of these sorts: at an OH bonded to one Ga, with that group's own hydrogen; at an OH bonded to one Ga, with the proton of a neighbour, an OH bonded to one Ga; at an OH bonded to one Ga, with the proton of a neighbour, an OH bonded to two Ga; at an OH bonded to two Ga, with that group's own hydrogen, from a start that also touches an OH bonded to one Ga; at an OH bonded to one Ga, with that group's own hydrogen, from a start that also touches an OH bonded to two Ga. A second learned potential made 192 further searches for saddles and relaxed 200 poses of the adsorbed gas. The path that is given began as the second potential's proposal. 10 of the lowest paths were then tried in DFT. The record gives one that runs downhill from the gas if there is one, and otherwise the lowest, preferring those without side reactions. Each saddle has a negative curvature in DFT, and was followed down on both sides. A lower path, or another reaction altogether, may exist. Any barrier between the gas and the path's start wasn't searched for in DFT.", "zero_point_terms": "They are harmonic, from the vibrations of 20 atoms at and around the reacting bonds, with all the others held. Each is for r²SCAN+rVV10's own states, and needn't suit a method whose value is between others.", "warnings": "The optimiser's points go through the program's interface for dynamics, which can warn of a trajectory's energy whenever the search jumps to an unrelated structure. A real change of electronic state at a given structure shows against its single point, and is then listed as a doubt."}, "known_errors": ["This sort of step missed our check against measurements. Against 4 measured apparent activation energies, of silanes with silica's OH and of water with Al–CH₃, with zero-point terms added, r²SCAN+rVV10 was off by 0.27 eV on average (31% of their mean size), and too low in 2. On the same structures the error was 0.26 eV (30%) in HSE06-D3(BJ), 0.28 eV (33%) in rev-vdW-DF2, 0.48 eV (56%) in RPBE. Of 5 differences over 0.3 eV between those cases, r²SCAN+rVV10 had the right sign in 3, and was off by 0.45 eV (55%) on average. One reference was measured in supercritical CO₂, and one is our slope through two measured rates. No barrier of a metal precursor, or on a nitride, was checked. As a rough test of energies, one molecule's ligand exchanges in r²SCAN+rVV10 released this share of a whole cycle's measured heat, which includes the film's condensation: 72% for Al₂O₃.", "In 97 random steps of this kind, searched with one potential, a second search with twice the tries found a path more than 0.1 eV lower, or one with no barrier, in 16, where barriers averaged 0.9 eV. Three slower ones hadn't ended, and neither search can find a mechanism that wasn't among its routes.", "On our structures, mostly of non-metals, VASP's single points repeated 133 of r²SCAN+rVV10's barriers to 0.008 eV on average (1% of their mean size), and 159 reaction energies to 0.012 eV (1%). A finer k-mesh moved such values by under 0.01 eV on average (under 1%), and by 0.17 eV at most.", "Energies are electronic ones, extrapolated to no smearing, with no zero-point, thermal or entropy terms and no spin–orbit coupling. They hold for this slab and coverage, and the slab's size wasn't varied for this case."], "reacting_bonds": {"site_and_mechanism": "at an OH bonded to two Ga, with that group's own hydrogen, from a start that also touches an OH bonded to one Ga", "bonds_to_form": ["H150–C174", "Al169–O138"], "bonds_to_break": ["O138–H150", "Al169–C174"], "pairs_that_the_search_drew_together": ["Al169–O156"]}, "outcome": "One saddle was found on the path.", "values": [{"quantity": "barrier", "definition": "The energy of the saddle less that of the adsorbed complex. The path itself starts 0.13 eV above the latter, and no barrier between those two was calculated.", "eV": {"r²SCAN+rVV10": 0.51, "HSE06-D3(BJ)": 0.55, "rev-vdW-DF2": 0.46, "RPBE": 0.51, "ωB97M-V": 0.67}, "agreement": "The slab's 4 methods with dispersion span 0.21 eV, or 41% of r²SCAN+rVV10's value.", "zero_point_term_to_add_eV": {"r²SCAN+rVV10": -0.08}}, {"quantity": "saddle's energy from the gas", "definition": "The energy of the saddle less that of the reactants apart. It's negative where the saddle lies below the gas's level.", "eV": {"r²SCAN+rVV10": -1.06, "HSE06-D3(BJ)": -0.98, "rev-vdW-DF2": -0.85, "RPBE": 0.24, "ωB97M-V": -0.86}, "agreement": "The slab's 4 methods with dispersion agree on the sign, and span 0.21 eV, or 20% of r²SCAN+rVV10's value. RPBE, without dispersion, has the opposite sign to r²SCAN+rVV10.", "zero_point_term_to_add_eV": {"r²SCAN+rVV10": -0.01}}, {"quantity": "reverse barrier", "definition": "The energy of the saddle less that of the path's end.", "eV": {"r²SCAN+rVV10": 2.24, "HSE06-D3(BJ)": 2.24, "rev-vdW-DF2": 2.09, "RPBE": 1.96, "ωB97M-V": 2.4}, "agreement": "The slab's 4 methods with dispersion span 0.31 eV, or 14% of r²SCAN+rVV10's value.", "zero_point_term_to_add_eV": {"r²SCAN+rVV10": -0.13}}, {"quantity": "adsorption energy", "definition": "The energy of the adsorbed complex less that of the reactants apart. It's negative where the gas binds, before it reacts. Only places near the reacting sites were searched.", "eV": {"r²SCAN+rVV10": -1.57, "HSE06-D3(BJ)": -1.54, "rev-vdW-DF2": -1.31, "RPBE": -0.27, "ωB97M-V": -1.53}, "agreement": "The slab's 4 methods with dispersion agree on the sign, and span 0.26 eV, or 17% of r²SCAN+rVV10's value. RPBE, without dispersion, has the same sign as r²SCAN+rVV10.", "zero_point_term_to_add_eV": {"r²SCAN+rVV10": 0.07}}, {"quantity": "reaction energy", "definition": "The energy of the products apart less that of the reactants apart. It's negative where the step releases energy. The surface after was relaxed from this path's end, and may not be in its lowest form.", "eV": {"r²SCAN+rVV10": -3.1, "HSE06-D3(BJ)": -3.03, "rev-vdW-DF2": -2.79, "RPBE": -1.91, "ωB97M-V": -3.06}, "agreement": "The slab's 4 methods with dispersion agree on the sign, and span 0.31 eV, or 10% of r²SCAN+rVV10's value. RPBE, without dispersion, has the same sign as r²SCAN+rVV10.", "zero_point_term_to_add_eV": {"r²SCAN+rVV10": 0.07}}, {"quantity": "reaction energy to the lowest product found", "definition": "The same equation's energy, to the lowest product of a separate search over sites and conformers, which a learned potential proposed and DFT relaxed. No path to that product was calculated. This case's series take this value. Its route or site, before it relaxed: at an OH bonded to two Ga, with that group's own hydrogen, from a start that also touches an OH bonded to one Ga. In it O135 is bonded to Ga109, Al169 and Ga127; O155 is bonded to H161, Ga127 and Al169; Al169 is bonded to O135, C178, C174, O155 and O153.", "eV": {"r²SCAN+rVV10": -3.17, "HSE06-D3(BJ)": -3.11, "rev-vdW-DF2": -2.86, "RPBE": -2.14, "ωB97M-V": -3.14}, "agreement": "The slab's 4 methods with dispersion agree on the sign, and span 0.31 eV, or 10% of r²SCAN+rVV10's value. RPBE, without dispersion, has the same sign as r²SCAN+rVV10."}, {"quantity": "reaction energy before anything leaves", "definition": "The energy of the path's end less that of the reactants apart.", "eV": {"r²SCAN+rVV10": -3.3, "HSE06-D3(BJ)": -3.23, "rev-vdW-DF2": -2.94, "RPBE": -1.72, "ωB97M-V": -3.26}, "agreement": "The slab's 4 methods with dispersion agree on the sign, and span 0.36 eV, or 11% of r²SCAN+rVV10's value. RPBE, without dispersion, has the same sign as r²SCAN+rVV10.", "zero_point_term_to_add_eV": {"r²SCAN+rVV10": 0.12}}, {"quantity": "desorption energy of what leaves", "definition": "The energy of the products apart less that of the path's end. It includes the surface's relaxation afterwards, and no barrier to it was searched for.", "eV": {"r²SCAN+rVV10": 0.2, "HSE06-D3(BJ)": 0.2, "rev-vdW-DF2": 0.15, "RPBE": -0.19, "ωB97M-V": 0.21}, "agreement": "The slab's 4 methods with dispersion agree on the sign, and span 0.06 eV, or 30% of r²SCAN+rVV10's value. RPBE, without dispersion, has the opposite sign to r²SCAN+rVV10.", "zero_point_term_to_add_eV": {"r²SCAN+rVV10": -0.05}}], "rate_constants": {"about": "log₁₀ of rates in s⁻¹ over one saddle at one site, by harmonic transition-state theory. Each takes its method's energies, and r²SCAN+rVV10's quantum vibrations of the atoms that the zero-point terms cover, with those under 50 cm⁻¹ raised to that. The spread is that of the methods with dispersion. It isn't the whole error, since tunnelling, other paths, anharmonic motion and the other atoms' entropy are left out. None is given where a barrier is too low for the theory, or from a molecule that the method binds by under 3kT. They haven't been checked against measurements, and aren't rates of growth or etching.", "tables": [{"of": "From the adsorbed complex over the saddle. The molecule can desorb instead, so this doesn't rank gases by how readily they react.", "rates": [{"celsius": 100, "log10_per_second": {"r²SCAN+rVV10": 7.2, "HSE06-D3(BJ)": 6.7, "rev-vdW-DF2": 7.9, "RPBE": 7.3, "ωB97M-V": 5.1}, "spread_in_decades": 2.8}, {"celsius": 200, "log10_per_second": {"r²SCAN+rVV10": 8.5, "HSE06-D3(BJ)": 8.1, "rev-vdW-DF2": 9.0, "RPBE": 8.6, "ωB97M-V": 6.8}, "spread_in_decades": 2.2}, {"celsius": 300, "log10_per_second": {"r²SCAN+rVV10": 9.3, "HSE06-D3(BJ)": 9.0, "rev-vdW-DF2": 9.8, "RPBE": 9.4, "ωB97M-V": 7.9}, "spread_in_decades": 1.9}, {"celsius": 400, "log10_per_second": {"r²SCAN+rVV10": 9.9, "HSE06-D3(BJ)": 9.6, "rev-vdW-DF2": 10.3, "RPBE": 9.9, "ωB97M-V": 8.7}, "spread_in_decades": 1.6}]}, {"of": "Backwards from the path's end over the saddle. The molecule can desorb instead, so this doesn't rank gases by how readily they react.", "rates": [{"celsius": 100, "log10_per_second": {"r²SCAN+rVV10": -16.1, "HSE06-D3(BJ)": -16.1, "rev-vdW-DF2": -14.0, "RPBE": null, "ωB97M-V": -18.3}, "spread_in_decades": 4.3}, {"celsius": 200, "log10_per_second": {"r²SCAN+rVV10": -10.1, "HSE06-D3(BJ)": -10.1, "rev-vdW-DF2": null, "RPBE": null, "ωB97M-V": -11.8}}, {"celsius": 300, "log10_per_second": {"r²SCAN+rVV10": -6.2, "HSE06-D3(BJ)": -6.2, "rev-vdW-DF2": null, "RPBE": null, "ωB97M-V": -7.6}}]}]}, "states": {"about": "All of these are r²SCAN+rVV10's, unless a key names another method. An atom's number is its place in the cell, and a bonded neighbour is any atom within about 1.3 times the sum of the covalent radii, which at a saddle can be a mere contact. Energies count from the surface before the step, with any arriving gas far away. An imaginary wavenumber is from DFT's curvature along a direction that the optimiser's model gave, so its size is a lower limit. Stiff vibrations are the harmonic ones above 1300 cm⁻¹, of the atoms around the reacting bonds alone. A slab's gap and edges are those of the whole thin slab at its k-points, surface states and underside included, so they aren't the material's own. Where a molecule has no bound empty level, its LUMO is a state of its box. The dipole is the whole cell's, and is positive where its positive end is on top.", "in_order": [{"state": "the surface before the step", "is": "a minimum", "lengths_Å": {"O138–H150": 1.0}, "stiff_vibrations_per_cm": [2991, 3830], "bonded_neighbours_Å": {"O138": "H150 1.00, Ga118 1.88, Ga126 1.93", "H150": "O138 1.00", "O156": "H162 0.96, Ga128 1.86"}, "bader_charges_e": {"O138": -1.3, "H150": 0.65, "O156": -1.25}, "gap_eV": {"r²SCAN+rVV10": 3.46, "HSE06-D3(BJ)": 4.69}, "band_edges_from_the_vacuum_eV": {"r²SCAN+rVV10": {"highest_filled": -6.92, "lowest_empty": -3.46}, "HSE06-D3(BJ)": {"highest_filled": -7.78, "lowest_empty": -3.09}}, "dipole_e_Å": -0.04}, {"state": "the arriving gas", "is": "a molecule of AlC₃H₉", "lengths_Å": {"Al169–C174": 1.95}, "bonded_neighbours_Å": {"Al169": "C170 1.95, C174 1.95, C178 1.95", "C174": "H175 1.09, H176 1.09, H177 1.10, Al169 1.95"}, "bader_charges_e": {"Al169": 2.35, "C174": -0.75}, "homo_lumo_gap_eV": {"r²SCAN+rVV10": 5.74, "HSE06-D3(BJ)": 6.39}}, {"state": "the adsorbed complex", "is": "a minimum off the path, the lowest that was found with the gas whole, which may lie at another site", "energy_eV": -1.57, "lengths_Å": {"Al169–C174": 1.98, "Al169–O155": 1.91, "Al169–Ga127": 3.21}, "bonded_neighbours_Å": {"Ga127": "O129 1.88, O107 1.89, O135 1.92, O155 1.94, O112 2.03", "O155": "H161 0.98, Al169 1.91, Ga127 1.94", "Al169": "O155 1.91, C174 1.98, C170 1.98, C178 2.01", "C174": "H177 1.10, H176 1.10, H175 1.10, Al169 1.98"}, "bader_charges_e": {"Ga127": 2.01, "O155": -1.4, "Al169": 2.42, "C174": -0.69, "sum over the atoms from the gas": 0.04}, "gap_eV": {"r²SCAN+rVV10": 2.25, "HSE06-D3(BJ)": 3.22}, "dipole_e_Å": -0.42, "other_bonds_since_the_reactants": "O155–Al169 formed"}, {"state": "the path's start", "is": "a minimum", "energy_eV": -1.44, "lengths_Å": {"H150–C174": 2.69, "Al169–O138": 3.81, "O138–H150": 0.98, "Al169–C174": 2.0, "Al169–O156": 1.92}}, {"state": "the saddle", "is": "a saddle", "energy_eV": -1.06, "lengths_Å": {"H150–C174": 1.39, "Al169–O138": 3.21, "O138–H150": 1.25, "Al169–C174": 2.16, "Al169–O156": 1.82}, "angles_deg": {"O138–H150–C174": 159, "Al169–C174–H150": 75, "H150–O138–Al169": 31, "C174–Al169–O138": 54}, "imaginary_wavenumber_per_cm": 1047, "bonded_neighbours_Å": {"O138": "H150 1.25, Ga118 1.84, Ga126 1.87", "H150": "O138 1.25, C174 1.39", "O156": "H162 0.99, Al169 1.82, Ga128 1.93", "Al169": "O156 1.82, C170 1.96, C178 1.97, C174 2.16", "C174": "H175 1.09, H177 1.10, H176 1.10, H150 1.39, Al169 2.16"}, "bader_charges_e": {"O138": -1.28, "H150": 0.47, "O156": -1.43, "Al169": 2.44, "C174": -0.61}, "gap_eV": {"r²SCAN+rVV10": 2.94, "HSE06-D3(BJ)": 3.94}, "dipole_e_Å": -0.1}, {"state": "the path's end", "is": "a minimum", "energy_eV": -3.3, "lengths_Å": {"H150–C174": 1.09, "Al169–O138": 1.83, "O138–H150": 4.2, "Al169–C174": 4.75, "Al169–O156": 1.87}, "bonded_neighbours_Å": {"O138": "Al169 1.83, Ga118 1.88, Ga126 1.93", "H150": "C174 1.09", "O156": "H162 0.97, Al169 1.87, Ga128 1.93", "Al169": "O138 1.83, O156 1.87, C170 1.96, C178 1.98", "C174": "H175 1.09, H150 1.09, H176 1.09, H177 1.09"}, "bader_charges_e": {"O138": -1.45, "H150": -0.01, "O156": -1.38, "Al169": 2.47, "C174": -0.01}, "gap_eV": {"r²SCAN+rVV10": 2.84, "HSE06-D3(BJ)": 3.81}, "dipole_e_Å": -0.09}, {"state": "the surface after the step", "is": "a minimum", "lengths_Å": {"Al169–O138": 1.82, "Al169–O156": 1.87}, "bonded_neighbours_Å": {"O138": "Al169 1.82, Ga118 1.87, Ga126 1.93", "O156": "H162 0.97, Al169 1.87, Ga128 1.94", "Al169": "O138 1.82, O156 1.87, C170 1.96, C178 1.98"}, "bader_charges_e": {"O138": -1.46, "O156": -1.38, "Al169": 2.47}, "gap_eV": {"r²SCAN+rVV10": 2.86, "HSE06-D3(BJ)": 3.84}, "band_edges_from_the_vacuum_eV": {"r²SCAN+rVV10": {"highest_filled": -6.38, "lowest_empty": -3.52}, "HSE06-D3(BJ)": {"highest_filled": -6.99, "lowest_empty": -3.15}}, "dipole_e_Å": -0.09}, {"state": "the leaving gas", "is": "a molecule of CH₄", "lengths_Å": {"H150–C174": 1.09}, "bonded_neighbours_Å": {"H150": "C174 1.09", "C174": "H177 1.09, H175 1.09, H176 1.09, H150 1.09"}, "bader_charges_e": {"H150": 0.0, "C174": 0.02}, "homo_lumo_gap_eV": {"r²SCAN+rVV10": 9.74, "HSE06-D3(BJ)": 10.18}}]}, "structures": {"about": "Positions in Å of the reacting groups and the atoms that hold them, with the vacuum along +z. The slab is periodic in its plane, so two bonded atoms may be printed a cell apart. The minima and saddles are r²SCAN+rVV10's.", "the path's start": "Ga118 8.59 6.95 14.11; Ga126 9.02 3.96 15.51; Ga128 11.30 7.87 15.49; O138 8.61 5.84 15.63; H150 9.02 6.32 16.37; O156 10.02 7.77 16.92; H162 9.37 8.49 16.77; Al169 10.20 7.28 18.77; C170 9.99 8.99 19.72; H171 10.80 9.70 19.52; H172 9.96 8.85 20.81; H173 9.06 9.50 19.45; C174 8.62 6.08 19.02; H175 7.71 6.63 18.75; H176 8.52 5.86 20.09; H177 8.54 5.11 18.52; C178 12.03 6.49 18.77; H179 12.13 5.46 18.40; H180 12.75 7.10 18.20; H181 12.41 6.47 19.80", "the saddle": "Ga118 8.59 6.88 14.20; Ga126 9.02 3.99 15.51; Ga128 11.28 7.87 15.48; O138 8.64 5.81 15.69; H150 8.36 6.05 16.88; O156 10.00 7.96 16.92; H162 9.35 8.64 16.62; Al169 9.42 7.21 18.47; C170 8.50 8.67 19.40; H171 9.17 9.52 19.57; H172 8.10 8.37 20.37; H173 7.65 9.06 18.82; C174 7.74 5.90 18.12; H175 6.80 6.46 18.06; H176 7.97 5.84 19.20; H177 7.52 4.86 17.88; C178 10.90 6.18 19.24; H179 10.58 5.26 19.75; H180 11.68 5.89 18.53; H181 11.40 6.78 20.01", "the path's end": "Ga118 8.60 6.91 14.21; Ga126 9.03 4.02 15.53; Ga128 11.34 7.85 15.48; O138 8.71 5.90 15.79; H150 6.55 3.69 18.63; O156 10.32 7.76 17.12; H162 10.32 8.60 17.59; Al169 8.81 6.70 17.43; C170 7.37 7.91 18.00; H171 6.95 8.67 17.35; H172 7.81 8.48 18.83; H173 6.54 7.35 18.44; C174 6.78 2.66 18.90; H175 7.23 2.64 19.89; H176 7.48 2.24 18.17; H177 5.87 2.07 18.90; C178 9.23 5.50 18.94; H179 8.77 4.50 18.93; H180 10.30 5.38 19.13; H181 8.83 5.97 19.84"}, "run_times": ["search for the step's paths with the learned potential PET-MAD and D3(BJ) (181 atoms): 7,826 s on 16 vCPUs (Intel Xeon).", "first guesses at the step's saddles with the learned potential PET-MAD and D3(BJ) (181 atoms): 722 s on 16 vCPUs (AMD EPYC).", "searches for saddles and their ends with a learned potential, and not DFT, 3 runs (181 atoms): 68 to 238 s each on one shared H100.", "turning groups about their bonds, with no energies: 4 s on 4 vCPUs (AMD EPYC).", "relaxations with a learned potential, and not DFT, 2 runs (176 to 181 atoms): 45 to 56 s each on one shared H100.", "checks of the proposed structures with the learned potential PET-MAD and D3(BJ), 2 runs (181 atoms): 50 to 251 s each on 8 vCPUs (AMD EPYC, Intel Xeon).", "r²SCAN+rVV10 relaxation in our DFT code, with the learned potential PET-MAD choosing the steps, 11 runs (168 to 181 atoms): 39 to 376 s each on 16 vCPUs (AMD EPYC, Intel Xeon).", "r²SCAN+rVV10 single point in our DFT code, with a search for lower electronic states, 14 runs (168 to 181 atoms): 55 to 269 s each on 16 vCPUs (AMD EPYC, AMD EPYC 9755, Intel Xeon).", "r²SCAN+rVV10 relaxation of a molecule in our DFT code, with the learned potential PET-MAD choosing the steps, 3 runs (5 to 13 atoms): 22 to 32 s each on 8 vCPUs (AMD EPYC, Intel Xeon).", "r²SCAN+rVV10 single point of a molecule in our DFT code, with a search for lower electronic states, 3 runs (5 to 13 atoms): 19 to 58 s each on 8 vCPUs (AMD EPYC, Intel Xeon).", "r²SCAN+rVV10 search for saddles and their ends in our DFT code, with the learned potential PET-MAD choosing the steps (181 atoms): 10,248 s on 16 vCPUs (AMD EPYC).", "search for the lowest product with the learned potential PET-MAD and D3(BJ) (181 atoms): 901 s on 16 vCPUs (AMD EPYC).", "rev-vdW-DF2 single point in our DFT code, with a search for lower electronic states, 2 runs (168 to 176 atoms): 60 to 164 s each on 16 vCPUs (AMD EPYC, Intel Xeon).", "RPBE single point in our DFT code, with a search for lower electronic states, 2 runs (168 to 176 atoms): 49 to 195 s each on 16 vCPUs (Intel Xeon).", "HSE06-D3(BJ) single point in our DFT code, with a search for lower electronic states (176 atoms): 18 s on one H100.", "ωB97M-V single point in our DFT code, with a search for lower electronic states (176 atoms): 36 s on one H100.", "rev-vdW-DF2 single point of a molecule in our DFT code, with a search for lower electronic states, 2 runs (5 to 13 atoms): 18 to 36 s each on 8 vCPUs (AMD EPYC, Intel Xeon).", "RPBE single point of a molecule in our DFT code, with a search for lower electronic states, 2 runs (5 to 13 atoms): 9 to 21 s each on 8 vCPUs (AMD EPYC, Intel Xeon).", "HSE06-D3(BJ) single point of a molecule in our DFT code, with a search for lower electronic states, 2 runs (5 to 13 atoms): 17 to 23 s each on 8 vCPUs (AMD EPYC, AMD EPYC 9755).", "ωB97M-V single point of a molecule in our DFT code, with a search for lower electronic states, 2 runs (5 to 13 atoms): 65 to 108 s each on 8 vCPUs (AMD EPYC, Intel Xeon).", "HSE06-D3(BJ) single point in our DFT code, with a search for lower electronic states (168 atoms): 18 s on one H200.", "ωB97M-V single point in our DFT code, with a search for lower electronic states (168 atoms): 33 s on one H200.", "rev-vdW-DF2 single points on 4 structures in our DFT code, with a search for lower electronic states (181 atoms): 342 s on 16 vCPUs (AMD EPYC).", "RPBE single points on 4 structures in our DFT code, with a search for lower electronic states (181 atoms): 569 s on 16 vCPUs (Intel Xeon).", "HSE06-D3(BJ) single points on 4 structures in our DFT code, with a search for lower electronic states (181 atoms): 67 s on one H100.", "ωB97M-V single points on 4 structures in our DFT code, with a search for lower electronic states (181 atoms): 250 s on one H100.", "r²SCAN+rVV10 force constants by finite differences in our DFT code, 5 runs (168 to 181 atoms): 374 to 2,228 s each on 16 vCPUs (AMD EPYC, AMD EPYC 9755).", "r²SCAN+rVV10 force constants by finite differences in our DFT code, 2 runs (5 to 13 atoms): 79 to 294 s each on 8 vCPUs (AMD EPYC, AMD EPYC 9755)."]}